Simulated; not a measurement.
{"formula": "La8Bi3AsTe4", "space_group": "R-3m", "property": "relaxed structure and formation energy", "method": {"name": "r²SCAN+rVV10", "program": "dft"}, "notes": ["A learned potential took the relaxation's first steps, and DFT finished it. No distortion of lower symmetry was looked for, except any that an order of spins or orbitals brings, so the crystal may be unstable against one.", "The values with spin–orbit coupling rest on a further run, with no atom moved. All the others leave it out.", "The hull is built from a list of measured and predicted phases of these elements, in the same method. Most of those were relaxed by a learned potential and then loosely by DFT, which in a few left the potential's cell as it was.", "Without spin–orbit coupling, which lowers free atoms of Tl, Pb, Bi and Po, the cohesive energy is too high.", "The states at the Fermi level are averaged over about 0.1 eV.", "A label such as La1 counts that element's sites, in the structure's order.", "The formation energy is relative to double hcp La, rhombohedral Bi, grey As and trigonal Te.", "Our list of phases has no other structure of this formula, so none was compared."], "values": {"formation_energy_eV_per_atom": -1.659, "energy_above_hull_meV_per_atom": 16, "cohesive_energy_eV_per_atom": 5.07, "band_gap_eV": 0.0, "states_at_fermi_level_per_eV_per_atom": 0.47, "unenhanced_sommerfeld_coefficient_mJ_per_K2_per_mol_of_atoms": 1.1, "density_g_per_cm3": 7.05, "volume_Å3_per_atom": 34.22, "magnetic_order": "none", "formation_energy_with_spin_orbit_eV_per_atom": -1.651, "band_gap_with_spin_orbit_eV": 0.0, "states_at_fermi_level_with_spin_orbit_per_eV_per_atom": 0.47, "dimensions_of_bonding": 3, "is_polar": false, "nearest_neighbours_Å": {"La–As": 3.11, "La–Bi": 3.24, "La–Te": 3.25}, "neighbours": {"La1": "3 Bi at 3.24 Å and 3 Te at 3.25 Å", "La2": "1 As at 3.11 Å, 2 Bi at 3.25 Å and 3 Te (2 at 3.25 and 1 at 3.38 Å) [LaAsTe₃, with angles of 88, 90, 92 and 180°]", "Bi": "6 La (2 at 3.24 and 4 at 3.25 Å) [octahedron, angles 85 to 95°]", "As": "6 La at 3.11 Å [AsLa₆ octahedron]", "Te1": "6 La at 3.38 Å [TeLa₆ octahedron]", "Te2": "6 La at 3.25 Å [TeLa₆ octahedron, angles 85 to 95°]"}, "lowest_mixture_of_other_formulas": [{"formula": "La2BiTe", "space_group": "I4_1/amd", "share_of_atoms": 0.75, "formation_energy_eV_per_atom": -1.598, "structure_is_from": "Alexandria"}, {"formula": "La2AsTe", "space_group": "R-3m", "share_of_atoms": 0.25, "formation_energy_eV_per_atom": -1.906, "structure_is_from": "Alexandria"}], "energy_above_that_mixture_meV_per_atom": 16}, "structure": {"cell": {"a": 9.194, "c": 22.435}, "sites": [["La", "6c", 0, 0, 0.2496], ["La", "18h", 0.16, 0.84, 0.5797], ["Bi", "9d", 0.5, 0, 0.5], ["As", "3b", 0, 0, 0.5], ["Te", "3a", 0, 0, 0], ["Te", "9e", 0.5, 0, 0]], "relaxed_in": "r²SCAN+rVV10", "before_relaxation": {"source": "a calculated one from the Alexandria database", "space_group": "R-3m", "cell": {"a": 9.227, "c": 22.511}, "sites": [["La", "6c", 0, 0, 0.2501], ["La", "18h", 0.1597, 0.8403, 0.5799], ["Bi", "9d", 0.5, 0, 0.5], ["As", "3b", 0, 0, 0.5], ["Te", "3a", 0, 0, 0], ["Te", "9e", 0.5, 0, 0]]}}, "notes_on_the_results": {"notes": ["Through its 3 Te, La1 shares edges with 3 La, and corners with 9 La (La–Te–La 90 to 180°). Through its 1 As and 3 Te, La2 shares edges with 5 La, and corners with 10 La (La–As/Te–La 90 to 180°). That count leaves out Bi.", "No lower state came from starting with parallel spins."], "on_the_method": {"known_error": "On compounds with a large volume per atom in our tests, it missed measured formation enthalpies by 0.06 eV per atom and volumes by 1.7% on average. Its competing phases and elements may have used any of our builds. Put on one zero, their energies agreed within 0.13 meV per atom in nine of ten, but about one magnetic run in fifty ended in another state."}}, "run_times": {"relaxation_and_ground_state": ["The learned potential PET-MAD, first guess at the structure, which DFT may not use (16 atoms): 15 s on 4 vCPUs (AMD EPYC).", "r²SCAN+rVV10 single point, 2 runs (16 atoms): 17 s (4×4×4 k-mesh, light settings) and 20 s (16 k-points, spin-polarised) on 4 vCPUs (AMD EPYC).", "r²SCAN+rVV10 single point, 3 runs (16 atoms): from 12 s (4×4×4 k-mesh, spin-polarised, light settings) to 23 s (432 k-points) on 16 vCPUs (AMD EPYC), summing to 49 s.", "r²SCAN+rVV10 relaxation (16 atoms, 4×4×4 k-mesh, 4 steps): 10 s on 16 vCPUs (AMD EPYC).", "r²SCAN+rVV10 single point with band energies (16 atoms, 108 k-points, bands at 60 k-points): 29 s on 16 vCPUs (AMD EPYC).", "r²SCAN+rVV10 single point with density of states (16 atoms, 50 k-points, 400-point k-mesh for the density of states): 18 s on 16 vCPUs (AMD EPYC).", "r²SCAN+rVV10+SOC single point with density of states (16 atoms, 50 k-points, 400-point k-mesh for the density of states): 48 s on 16 vCPUs (AMD EPYC).", "Together these used 45 vCPU-minutes."]}}